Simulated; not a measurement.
{"formula": "AgIrS2", "space_group": "P6_3/mmc", "property": "electric field gradients and quadrupole couplings", "method": {"name": "r²SCAN", "program": "dft", "known_error": "These runs use's own PAW data, which differ from the ground state's."}, "notes": ["The gradients are for atoms at rest. Vzz is the tensor's principal value of largest size. A coupling is the size of eQVzz/h, for the isotope's tabulated quadrupole moment Q (Stone, IAEA, INDC(NDS)-0833, 2021).", "Spin–orbit coupling is left out, which can move the gradients at and beside Ir. In our tests it moved some heavy elements' by next to nothing, and Bi's in Bi₂Se₃ by over half.", "The remaining notes are on the crystal's structure and ground state.", "r²SCAN puts Cu's and Ag's filled d levels too high, so such a compound's gap is typically 0.6 to 1.1 eV too narrow, and can close."], "values": {"sites": {"Ag": {"Vzz_1e21_V_per_m2": -21.7, "asymmetry": 0.0}, "Ir": {"Vzz_1e21_V_per_m2": 13.7, "asymmetry": 0.0, "Vzz_axis": "along c", "isotope": "191Ir", "quadrupole_coupling_size_MHz": 270, "highest_NQR_line_MHz": 135}, "S": {"Vzz_1e21_V_per_m2": 0.48, "asymmetry": 0.0, "isotope": "33S", "quadrupole_coupling_size_MHz": 0.798, "highest_NQR_line_MHz": 0.399}}}, "structure": {"cell": {"a": 3.57, "c": 14.207}, "sites": [["Ag", "2c", "1/3", "2/3", 0.25], ["Ir", "2a", 0, 0, 0], ["S", "4f", "1/3", "2/3", 0.0825]], "relaxed_in": "r²SCAN", "starting_structure": "a calculated one from the Alexandria database"}, "ground_state": {"method": "r²SCAN", "program": "dft", "energy_above_hull_meV_per_atom": 0, "magnetic_order": "none"}, "notes_on_the_results": {"notes": ["By Löwdin's projections in the DFT code, Ir's d orbitals hold 7.85 electrons, and dxy + dx²−y² − (dxz + dyz)/2 − dz² is −0.02, with z along the axis of Vzz. These counts move charge from anions to cations, so they compare only between sites with like neighbours, and to about 0.03 electron. A positive imbalance makes Vzz more positive, but uneven p orbitals, which aren't counted, often outweigh it.", "The gradient at Ir is less sure than the known error says."]}, "run_times": {"this_property": ["r²SCAN single point with electric field gradients (8 atoms, 363 k-points): 13 s on 4 vCPUs (Intel Xeon).", "r²SCAN single point (8 atoms, 363 k-points): 9 s on 4 vCPUs (AMD EPYC).", "Together these used 88 vCPU-seconds."]}}